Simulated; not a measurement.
{"formula": "V4GaAl", "space_group": "P4/mmm", "property": "electron–phonon coupling and superconductivity", "method": {"name": "An attempt at harmonic phonons and their coupling to the electrons by linear response in r²SCAN, without spin–orbit coupling, and then at the isotropic Eliashberg equations, with an assumed μ* of 0.13, the conventional value (arXiv:cond-mat/9604124), which we take at the phonons' root mean square energy", "program": "dft", "known_error": "In our tests on 39 superconductors it gave 0.3 to 5.5 times the measured transition temperature, and typically 1.3 times, on 20 its λ was typically 1.5 times the value inferred from experiment, and a few metals that hardly superconduct, or don't, got transitions of up to 12 K."}, "notes": ["Spin fluctuations are left out, and if they are strong here they would lower the transition, or remove it.", "In our test, V and two compounds of Ni got three to five times their measured transitions, and other crystals that are rich in V, Cr or Ni may too."], "caution": "Some of these results are doubtful; see the notes after them.", "values": {"electron_phonon_coupling_lambda": null, "superconducting_temperature_K": null}, "structure": {"cell": {"a": 3.138, "c": 8.552}, "sites": [["V", "2g", 0, 0, 0.319], ["V", "2h", 0.5, 0.5, 0.175], ["Ga", "1a", 0, 0, 0], ["Al", "1d", 0.5, 0.5, 0.5]], "relaxed_in": "r²SCAN", "starting_structure": "a calculated one from the Open Quantum Materials Database"}, "ground_state": {"method": "r²SCAN", "program": "dft", "energy_above_hull_meV_per_atom": 51, "magnetic_order": "antiferromagnetic"}, "notes_on_the_results": {"notes": ["No value is given. The ground state has moments, which a run in PBEsol didn't keep, and this calculation is of the crystal without them.", "The run's numbers follow all the same. They may be far off.", "The DFT code relaxed the crystal again in r²SCAN, where its volume is 1.3% smaller. Linear response gave its harmonic phonons and their coupling to the electrons, on a mesh that stands for a supercell 12 Å wide. The electrons' smearing of 0.4 eV, with which the phonons were calculated, can hide a weak charge-density wave. For the sums over the Fermi surface, the phonons and their coupling were interpolated onto a much denser mesh.", "Coupling: λ = 0.44, with 0.79 states per eV per atom at r²SCAN's Fermi level. The density of states is averaged over much less than 0.1 eV, and a mean over that range differs from it. The phonons that couple have a logarithmic mean of 23.9 meV and a root mean square of 27.0 meV, so λ⟨ω²⟩ = 318 meV². That product goes inversely as the mass of the atoms that move, so it weighs light atoms most, and compares the strength of scattering only between crystals of like masses. The highest phonon is 45.5 meV.", "Phonons under 26.7 meV give half of λ. By wavevector, the 39% of the zone that couples most strongly gives half. The three lowest of the 18 branches give 28%. By the atoms that move, V gives 0.30, Ga gives 0.09 and Al gives 0.05.", "Transition: the isotropic Eliashberg equations give 0.83 K with an assumed repulsion of μ* = 0.13 at the phonons' root mean square energy, 1.7 K with 0.10 and 0.33 K with 0.16. McMillan's formula gives 0.95 K, and Allen and Dynes's 0.97 K.", "The anisotropic equations, which let the gap vary over the Fermi surface as it can in a clean crystal, and follow the density of states away from the Fermi level, give 1.0 K. At a quarter of that temperature, the middle 90% of the states at the Fermi level have gaps of 0.11 to 0.20 meV, a spread of 60% of their mean.", "The coupling makes the electrons 1 + λ = 1.44 times as heavy, and with that their heat capacity over the temperature is γ = 15.98 mJ/(mol K²) per formula unit. The bands alone give a plasma energy of E = 4.0 eV and a Fermi speed of v = 0.33 × 10⁶ m/s, in the mean over directions. Without defects, the London penetration depth is then ħc√(1 + λ)/E = 58 nm. Mitrović's fit gives a superconducting gap of Δ = 0.127 meV for the isotropic transition, and so a coherence length of ħv/(πΔ(1 + λ)) = 381 nm.", "With an eighth of the points on the mesh for the Fermi surface, λ comes out within 1%, and the transition within 0.1 K. The full mesh's density of states is within 3% of the converged one. The phonons' own mesh wasn't refined. At q = (0, 0, 0.5), q = (0.5, 0, 0.5) and q = (0.5, 0.5, 0.5) in the reciprocal axes of the cell that is given, where a distortion would double the primitive cell, the phonons are merely interpolated, so an instability there could be missed.", "The remaining notes are on the crystal's structure and ground state.", "DFT often gives a metal weak moments that the real one lacks, so this one's may not be real."]}, "run_times": {"this_property": ["r²SCAN single point, 2 runs (6 atoms): 6 s (100 k-points) and 13 s (968 k-points) on 4 vCPUs (Intel Xeon).", "r²SCAN relaxation (6 atoms, 432 k-points, 6 steps): 18 s on 4 vCPUs (Intel Xeon).", "r²SCAN DFPT electron–phonon coupling with its ground state, Boltzmann resistivity and Eliashberg equations (6 atoms, 432 k-points, 16-point q-mesh, 8,192-point fine k- and q-mesh): 29 min on 16 vCPUs (Intel Xeon).", "Together these used 7.7 vCPU-hours."]}}